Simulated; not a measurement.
{"formula": "BiCu2O2(PO4)", "space_group": "Pnma", "property": "lattice thermal conductivity", "of": {"temperature_K": 600}, "method": {"name": "the phonons' Boltzmann equation with three-phonon, four-phonon and isotope scattering but none by spins, and wave-like tunnelling between branches, on forces from r²SCAN", "program": "The DFT code, phono3py 4.13 and FourPhonon 1.3, with our own scripts for the force constants", "known_error": "In our test of r²SCAN near 300 K on 7 crystals with such strongly damped phonons, it was typically a factor of 1.4 from the measured value, and mostly too low. None of those was a metal or a magnet, or held hydrogen."}, "notes": ["The conductivity is a mean over directions, for the perfect lattice as it is at 0 K, whether or not that survives to this temperature.", "The force constants were fitted to the forces in 18 randomly displaced supercells, with Born charges found by perturbation theory with PBEsol+U, on the crystal as relaxed in that, with a U of 7 eV on Cu.", "The strongest bonds set the cubic forces' share, which says little of a loosely held atom.", "The carriers' medians are weighted by the heat that each mode carries, and that of the free path needn't be the product of the other two. These medians follow whichever modes still carry the heat, so more scattering can raise them.", "The carriers' speed along a direction is only its part that way, and the figures that name no direction are of the mean.", "Branches are counted from the lowest at each wavevector.", "The phonons' mesh has 105 wavevectors, and a listed mode's share of the heat is that of all its equivalent wavevectors together. The modes nearest Γ also stand for the longer waves that the mesh misses, so their shares, and those of the lowest frequencies, depend on the mesh. The four-phonon rates are sampled at random, so the lifetime and share of a mode that is scattered mostly that way can be far off.", "Tunnelling between branches is in the conductivity, and is left out of the shares of the heat and of the medians.", "An element's sites are numbered in the order in which the structure lists them.", "The heat capacity and the diffusivity too are the vibrations' alone.", "Wavevectors q are in the reciprocal axes of the conventional cell.", "The vibrations are calculated without spin–orbit coupling, which can shift them with such heavy atoms.", "The remaining notes are on the crystal's structure and ground state.", "r²SCAN binds monovalent Cu in oxides too weakly against divalent Cu and the metal, by about 0.1 eV for each Cu atom in our test against measurement. So it makes Cu₂O unstable against CuO and Cu, though the real one is stable.", "r²SCAN can choose the wrong magnetic order, or give one to a crystal that really has none."], "caution": "Some of these results are doubtful; see the notes after them.", "values": {"conductivity_W_per_m_K": 1.5, "conductivity_by_axis_W_per_m_K": {"a": 0.82, "b": 2.4, "c": 1.2}, "isotopically_pure_conductivity_W_per_m_K": 1.5, "conductivity_in_100_nm_grains_W_per_m_K": 1.4, "conductivity_by_axis_within_one_100_nm_grain_W_per_m_K": {"a": 0.77, "b": 2.3, "c": 1.1}, "frequency_below_which_heat_is_carried_in_100_nm_grains_cm-1": {"50%": 81, "90%": 468}, "percent_of_heat_by_the_lowest_three_branches_in_100_nm_grains": 31, "lattice_thermal_diffusivity_mm2_per_s": 0.47, "isochoric_heat_capacity_MJ_per_m3_K": 3.14, "heat_carriers": {"median_free_path_nm": 3.3, "median_speed_km_per_s": 2.0, "median_lifetime_ps": 2.3, "percent_of_heat_capacity_that_carries_half_the_heat": 1.9}, "heat_carriers_along_the_best_direction": {"median_speed_km_per_s": 1.9, "median_lifetime_ps": 0.81, "percent_of_heat_capacity_that_carries_half_the_heat": 2.5}, "heat_carriers_along_the_worst_direction": {"median_speed_km_per_s": 1.5, "median_lifetime_ps": 4.8, "percent_of_heat_capacity_that_carries_half_the_heat": 0.25}, "frequency_below_which_heat_is_carried_cm-1": {"50%": 64, "90%": 452}, "percent_of_heat_by_frequency_cm-1": {"0 to 100": 62, "100 to 200": 18, "200 to 300": 5, "300 to 400": 3, "400 to 500": 5, "500 to 600": 5, "over 600": 3}, "percent_of_heat_by_branch": {"1": 13, "2": 17, "3": 4, "4": 10, "5": 7, "6": 2, "7 to 120": 47}, "modes_that_carry_the_most_heat": [{"branch": 4, "at": "q = (0, 0, 1/5)", "equivalent_wavevectors": 2, "frequency_cm-1": 42, "speed_km_per_s": 4.3, "lifetime_ps": 9.5, "percent_of_heat": 5.2}, {"branch": 2, "at": "q = (0, 1/7, 0)", "equivalent_wavevectors": 2, "frequency_cm-1": 25, "speed_km_per_s": 2.6, "lifetime_ps": 15, "percent_of_heat": 3.5}, {"branch": 2, "at": "q = (0, 0, 1/5)", "equivalent_wavevectors": 2, "frequency_cm-1": 22, "speed_km_per_s": 2.5, "lifetime_ps": 17, "percent_of_heat": 3.1}, {"branch": 1, "at": "q = (1/3, 1/7, 1/5)", "equivalent_wavevectors": 8, "frequency_cm-1": 37, "speed_km_per_s": 2.0, "lifetime_ps": 6.0, "percent_of_heat": 2.5}, {"branch": 2, "at": "q = (1/3, 1/7, 0)", "equivalent_wavevectors": 4, "frequency_cm-1": 37, "speed_km_per_s": 2.3, "lifetime_ps": 7.3, "percent_of_heat": 2.4}, {"branch": 5, "at": "q = (1/3, 0, 1/5)", "equivalent_wavevectors": 4, "frequency_cm-1": 55, "speed_km_per_s": 3.1, "lifetime_ps": 3.9, "percent_of_heat": 2.2}, {"branch": 2, "at": "q = (1/3, 0, 0)", "equivalent_wavevectors": 2, "frequency_cm-1": 24, "speed_km_per_s": 2.4, "lifetime_ps": 9.3, "percent_of_heat": 2.1}, {"branch": 2, "at": "q = (1/3, 1/7, 1/5)", "equivalent_wavevectors": 8, "frequency_cm-1": 43, "speed_km_per_s": 1.9, "lifetime_ps": 5.4, "percent_of_heat": 2.0}], "heat_capacity_weighted_anharmonic_linewidth_percent_of_frequency": 5.2, "cubic_forces_at_classical_thermal_displacements_percent_of_harmonic": 21, "four_phonon_percent_of_heat_carrying_phonons_scattering": 27, "tunnelling_percent_of_conductivity": 38}, "structure": {"cell": {"a": 11.847, "b": 5.154, "c": 7.824}, "sites": [["Bi", "4c", 0.11, 0.25, 0.0255], ["Cu", "4c", 0.4131, 0.25, 0.1846], ["Cu", "4c", 0.4319, 0.25, 0.8186], ["P", "4c", 0.1976, 0.25, 0.4609], ["O", "4c", 0.2322, 0.25, 0.2724], ["O", "4c", 0.3007, 0.25, 0.5759], ["O", "8d", 0.0055, 0.5039, 0.8226], ["O", "8d", 0.1242, 0.0022, 0.4932]], "relaxed_in": "r²SCAN", "starting_structure": "a measured one from the Crystallography Open Database"}, "ground_state": {"method": "r²SCAN", "program": "dft", "energy_above_hull_meV_per_atom": 30, "magnetic_order": "antiferromagnetic"}, "notes_on_the_results": {"notes": ["The forces are those of the antiferromagnetic state that was calculated, at 0 K. Its spins then have less symmetry than the crystal, so the fit averages the force constants over their domains, and misses the harmonic forces by 0.3%. Heat that the spins carry is left out, and so is their scattering of phonons. That scattering would lower the lattice's part, above all where the spins are disordered. In our test at 300 K, MnF₂, MnO and MnTe, and NiO and Fe₂O₃ with a U, came out at 0.7 to 1.4 times their measured conductivities, but Cr₂O₃ at 3.4 times.", "The conductivity would be 34% higher without four-phonon scattering, and unchanged in the relaxation-time approximation.", "Our own correction for the longest sound waves, which phono3py's mesh samples poorly, gives 8% of the conductivity.", "The grains' walls are taken to scatter every phonon. The conductivity in grains includes 0.56 W/(m K) of tunnelling, which was calculated again with the walls' scattering added to the modes' widths. The values by axis within one grain include tunnelling.", "Tunnelling isn't calculated again for the mean values without four-phonon scattering and with one isotope of each element, but is held at 0.56 W/(m K).", "By the fitted force constants, the lowest optical mode at Γ is 36 cm⁻¹, moving the atoms mostly along b, with 78% of its kinetic energy on Bi and 13% on Cu; and the lowest mode of the waves that double the cell, at q = (1/2, 0, 0), is 25 cm⁻¹, moving the atoms mostly along b, with 61% of its kinetic energy on Bi, 21% on Cu (11% on Cu2) and 15% on O. Under 40 cm⁻¹ the fit can be off by tens of cm⁻¹, and can hide a weak instability. A mode can be low because its atoms are heavy, so these shares needn't show which atom is held most loosely.", "At 600 K its phonons are strongly damped. Heat then also shifts their frequencies, which is left out, and can change the value by a third or more.", "A separate calculation of its harmonic spectrum, by frozen waves, found no imaginary mode at its own wavevectors.", "The remaining notes are on the crystal's structure and ground state.", "In its magnetic order, a distortion shifts atoms by up to 0.02 Å, which is averaged out in the structure that is given.", "Without a U, the gap in r²SCAN of a compound with moments on an open d shell can be several times too narrow."]}, "run_times": {"this_property": ["Drawing of randomly displaced supercells: 6 s on 4 vCPUs (Intel Xeon).", "r²SCAN single point, 20 runs (spin-polarised): from 1.7 min (320 atoms, 1 k-point) to 6.6 min (320 atoms, 4 k-points) on 16 vCPUs (AMD EPYC), summing to 75 min.", "r²SCAN single point, 2 runs (400 atoms, 2×2×2 k-mesh, spin-polarised): 9.7 to 16 min each on 32 vCPUs (Intel Xeon).", "PBEsol+U single point, 3 runs (80 atoms, spin-polarised): from 25 s (12 k-points) to 79 s (48 k-points) on 16 vCPUs (AMD EPYC), summing to 2.2 min.", "PBEsol+U search for the lowest filling of the orbitals (80 atoms, 4 k-points, spin-polarised, light settings): 1.7 min on 4 vCPUs (AMD EPYC).", "PBEsol+U relaxation (80 atoms, 12 k-points, spin-polarised, 7 steps): 50 s on 16 vCPUs (AMD EPYC).", "PBEsol+U single point with band energies, 2 runs (80 atoms, 48 k-points, spin-polarised): 2.1 min (bands at 20 k-points) and 2.6 min (bands at 51 k-points) on 16 vCPUs (AMD EPYC).", "PBEsol+U DFPT permittivity and Born charges with their ground state (80 atoms, 24 k-points, 96-point k-mesh for the field's response in a reduced basis, spin-polarised): 52 min on 32 vCPUs (Intel Xeon).", "phono3py and FourPhonon, phonon Boltzmann transport with three-phonon scattering and randomly sampled four-phonon processes, after a fit of force constants to given forces (40 atoms, 105 three-phonon q-points): 9.4 min on 16 vCPUs (AMD EPYC).", "Together these used 66 vCPU-hours."]}}